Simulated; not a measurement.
{"formula": "CsGeVCl6", "space_group": "P312", "property": "Bader charges", "method": {"name": "r²SCAN+U+rVV10 (U = 1 eV on V), with Bader's analysis of the density", "program": "our DFT code", "known_error": "In our tests on over 100 crystals, our DFT code's and VASP's mean charges of an element differed by 0.01 e in the median, and by about 0.3 e at most, in perchlorates, where our DFT code's match a calculation with all the electrons."}, "notes": ["A Bader charge is not an oxidation state: in a salt it's usually smaller, and in an alloy it also counts how the atoms share the space.", "Our own script averages the atoms' charges, and gives any maximum of the density on a bond between two like atoms of a non-metal or metalloid to those atoms.", "The remaining notes are on the crystal's structure and ground state.", "In our tests on five chlorides and bromides, the gap in r²SCAN with a U was up to 1.5 eV too narrow.", "r²SCAN+U+rVV10 can choose the wrong magnetic order, or give one to a crystal that really has none."], "caution": "The crystal's structure or ground state is in some doubt; see the notes after the results.", "values": {"mean_charges_e": {"Cs": 0.9, "Ge": 1.21, "V": 1.78, "Cl": -0.65}, "mean_basin_volumes_Å3": {"Cs": 38.5, "Ge": 15.9, "V": 9.4, "Cl": 31.5}}, "structure": {"cell": {"a": 6.552, "c": 7.679}, "sites": [["Cs", "1a", 0, 0, 0], ["Ge", "1d", "1/3", "2/3", 0.5], ["V", "1f", "2/3", "1/3", 0.5], ["Cl", "6l", 0.3768, 0.0276, 0.6814]], "relaxed_in": "r²SCAN+U+rVV10 (U = 1 eV on V)", "starting_structure": "a calculated one from the Alexandria database"}, "ground_state": {"method": "r²SCAN+U+rVV10", "program": "our DFT code", "energy_above_hull_meV_per_atom": 88, "magnetic_order": "ferromagnetic", "kind_of_order_is_decided_in_this_method": false}, "notes_on_the_results": {"notes": ["The basins leave out 12% of the cell, where the density is under 0.001 electrons per bohr³.", "The remaining notes are on the crystal's structure and ground state.", "The magnetic order is undecided, since the lowest states are too close to rank with confidence."]}, "run_times": {"this_property": ["Our DFT code, r²SCAN+U+rVV10 single point with Bader charges (9 atoms, 192 k-points, spin-polarised): 33 s on 16 vCPUs (Intel Xeon)."]}}